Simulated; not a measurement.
{"material": "amorphous Si₄₄H₃₅N₂₁ at 2.354 g/cm³", "family": "covalent amorphous films", "design": {"base": "Si", "second": "N", "second_percent": 21, "third": "H", "third_percent": 35, "fourth": null, "fourth_percent": 0, "packing": 100}, "nominal_atomic_percent": {"H": 35.0, "N": 21.0, "Si": 44.0}, "method": "One cell of this glass, which learned potentials quenched from the melt and DFT then relaxed. One cell's values scatter about the glass's. Springs hindered gas molecules from forming while it was hot, and where there is Si they also hinder any O from bonding to C or H. The density is an input. So fast a quench leaves far more dangling bonds than a real film has, and the composition may really crystallise or unmix. VASP then calculated the cells in r²SCAN+rVV10 at one k-point, without spin. A cell counts as relaxed if no force is over 0.15 eV/Å. A learned potential proposes how the ions follow a strain or a field, and directions in which it slides are pinned. That can leave one cell's modulus a fifth too high. The moduli are Voigt's averages, an upper bound. Neighbours are counted within 0.4 Å of the sum of their covalent radii but not across four-membered rings, and their means are over the atoms other than hydrogen. The mean bond length averages each kind of bond's median, and leaves out bonds to hydrogen. The formation energy is from the elements' crystals and molecules, whose runs had their own cutoff and k-meshes, with no correction. The electrons' responses are plain r²SCAN's. The spectrum is of independent electrons on a finer mesh, with the empty bands raised by HSE06's shift. The index is at 633 nm, from ε∞ in a finite field, with that spectrum's dispersion. A defect's absorption can pull a cell's index below √ε∞.", "check_against_measurements": {"summary": "Against measurements on deposited films, at their measured densities, this method's mean error, and its root-mean-square error in a change, were: Young's modulus 15% high and 31% (9 cases, and 4 with no value); index 31% high and 76% (10 cases, and 7 with no value); dielectric constant κ 4% low and 23% (13 cases, and 1 with no value). Over amorphous materials of all sorts, they were 1% high and 2% for 50 bond lengths, and 1% high and 13% for 53 coordination numbers. The index did no better than predicting no change. No formation energy or thermal conductivity was compared.", "properties": {"Young's modulus": {"bar": "missed, with an error in a change of 31%, against a bar of 22% and 143% for predicting no change", "least_change_taken_as_resolved": "37%"}, "dielectric constant κ": {"bar": "missed, with an error in a change of 23%, against a bar of 15% and 40% for predicting no change", "least_change_taken_as_resolved": "27%"}, "mean bond length": {"bar": "missed, with an error in a change of 2.7% among films, against a bar of 2% and 22% for predicting no change", "least_change_taken_as_resolved": "4%"}, "mean coordination number": {"bar": "missed, with an error in a change of 13% (15% among films), against a bar of 10% and 69% for predicting no change", "least_change_taken_as_resolved": "17%"}}, "failed": {"refractive index": "an error in a change of 76%, against a bar of 3.5% and 18% for predicting no change"}}, "atoms_in_the_cell": {"H": 46, "N": 28, "Si": 58}, "density_g_per_cm3": 2.354, "youngs_modulus_gpa": 117.109, "mean_coordination": 3.674, "mean_bond_length_angstrom": 1.957, "formation_energy_ev_per_atom": -0.316, "pressure_gpa": 5.183, "static_dielectric_constant": 9.009, "refractive_index": 2.68, "bulk_modulus_gpa": 85.383, "shear_modulus_gpa": 46.055, "electronic_dielectric_constant": 6.3, "hse06_gap_between_levels_at_gamma_ev": 1.541, "failures": [], "structure_from_the_learned_potential": {"cubic_cell_side_angstrom": 11.34, "positions_angstrom": {"H": [[4.716, 7.574, 1.452], [9.311, 0.137, 5.549], [1.374, 2.342, 7.768], [9.452, 0.667, 7.899], [1.48, 6.65, 8.471], [1.481, 1.695, 0.662], [8.276, 9.123, 6.085], [2.514, 11.005, 4.241], [8.2, 1.652, 9.272], [7.155, 1.052, 2.369], [9.748, 7.565, 6.059], [9.594, 2.979, 10.635], [1.987, 11.05, 10.935], [4.036, 2.806, 0.61], [10.223, 1.461, 1.384], [4.004, 9.5, 6.332], [8.893, 9.516, 4.148], [3.483, 2.139, 3.429], [7.261, 6.021, 8.02], [9.083, 3.229, 0.738], [10.061, 4.954, 9.966], [1.775, 7.939, 10.535], [2.27, 3.677, 10.756], [11.228, 4.138, 0.428], [2.38, 1.34, 5.653], [8.387, 6.686, 9.813], [1.455, 10.048, 9.38], [3.668, 9.199, 2.209], [0.593, 4.472, 8.954], [4.564, 8.488, 4.168], [7.943, 1.464, 4.767], [1.522, 5.81, 10.674], [1.193, 11.25, 6.561], [2.346, 7.828, 1.494], [7.619, 6.152, 0.296], [9.532, 0.175, 3.079], [10.263, 7.896, 4.493], [0.098, 0.579, 8.646], [2.786, 1.802, 9.548], [9.618, 1.873, 4.167], [8.605, 2.678, 6.214], [0.572, 2.403, 10.073], [1.811, 4.111, 7.123], [6.791, 5.205, 6.095], [8.234, 8.089, 11.24], [10.088, 0.623, 10.504]], "N": [[6.156, 5.928, 2.595], [0.549, 6.098, 1.972], [3.358, 6.064, 3.094], [0.914, 1.678, 3.686], [5.817, 3.248, 2.303], [11.137, 3.256, 5.648], [5.005, 4.403, 4.715], [10.753, 8.631, 2.129], [8.369, 3.494, 1.407], [9.153, 9.594, 9.242], [10.581, 7.244, 11.131], [1.954, 3.658, 1.95], [3.19, 6.41, 5.742], [0.042, 10.235, 4.475], [1.545, 8.642, 6.491], [10.365, 7.039, 8.343], [7.894, 4.354, 3.972], [2.203, 4.082, 4.636], [7.871, 6.987, 4.558], [3.839, 5.422, 0.617], [9.08, 6.221, 2.188], [10.454, 9.751, 7.191], [10.6, 3.865, 2.922], [10.21, 2.954, 8.193], [1.3, 10.741, 1.983], [1.452, 7.805, 3.946], [9.278, 5.125, 6.438], [0.503, 6.014, 6.002]], "Si": [[2.937, 10.035, 9.206], [5.332, 11.087, 5.813], [1.952, 6.91, 2.562], [0.428, 4.414, 1.771], [1.077, 4.37, 5.889], [6.212, 4.43, 3.457], [7.922, 9.255, 10.395], [0.032, 9.909, 1.082], [4.278, 8.629, 10.485], [9.761, 3.471, 6.636], [8.917, 2.955, 9.328], [6.083, 8.955, 9.069], [9.815, 6.391, 9.847], [5.731, 9.403, 4.298], [3.84, 4.99, 8.727], [0.409, 8.513, 10.584], [10.479, 7.013, 1.493], [9.876, 0.258, 0.585], [2.202, 2.845, 3.439], [7.7, 10.88, 0.678], [9.64, 10.754, 4.318], [4.072, 6.704, 7.217], [0.513, 9.988, 6.275], [3.053, 3.892, 0.641], [9.008, 4.489, 2.627], [3.101, 8.814, 7.324], [1.668, 7.206, 5.551], [4.527, 6.204, 10.543], [10.85, 2.625, 4.082], [3.661, 1.342, 6.38], [10.336, 6.443, 6.737], [5.777, 1.281, 8.966], [6.745, 3.334, 0.826], [6.604, 10.812, 7.73], [5.187, 3.114, 5.917], [10.541, 8.747, 8.63], [4.506, 0.455, 1.209], [1.243, 11.325, 3.583], [8.005, 5.438, 5.322], [6.846, 9.25, 2.218], [7.21, 8.206, 5.598], [5.551, 3.479, 8.157], [4.588, 6.22, 1.943], [6.639, 5.323, 10.916], [0.274, 2.047, 8.678], [6.303, 7.287, 7.481], [6.49, 1.5, 4.987], [5.803, 1.57, 2.806], [3.552, 0.866, 8.681], [2.193, 0.425, 0.859], [11.293, 8.561, 3.733], [7.586, 6.993, 2.814], [6.257, 1.222, 11.215], [7.37, 4.613, 8.897], [3.51, 5.223, 4.559], [4.752, 9.51, 1.249], [9.014, 10.608, 7.844], [1.67, 5.416, 9.26]]}}, "structure_relaxed_by_dft": {"cubic_cell_side_angstrom": 11.34, "positions_angstrom": {"H": [[4.782, 7.549, 1.362], [9.228, 0.103, 5.514], [1.312, 2.264, 7.689], [9.513, 0.665, 7.799], [1.554, 6.808, 8.546], [1.438, 1.63, 0.547], [8.334, 9.138, 6.07], [2.519, 10.999, 4.218], [8.35, 1.398, 9.422], [7.123, 1.043, 2.365], [9.805, 7.569, 6.068], [9.703, 2.809, 10.69], [2.096, 10.931, 10.959], [4.042, 2.782, 0.595], [10.261, 1.455, 1.416], [4.005, 9.514, 6.296], [8.859, 9.521, 4.024], [3.491, 2.126, 3.432], [7.234, 6.18, 8.012], [9.072, 3.191, 0.731], [9.9, 4.958, 10.117], [1.745, 7.965, 10.626], [2.296, 3.693, 10.695], [11.188, 4.071, 0.409], [2.413, 1.348, 5.626], [8.329, 6.899, 9.815], [1.416, 10.028, 9.353], [3.666, 9.157, 2.196], [0.525, 4.635, 8.788], [4.607, 8.483, 4.17], [7.958, 1.557, 4.724], [1.455, 5.768, 10.665], [1.197, 11.265, 6.553], [2.322, 7.847, 1.498], [7.612, 6.175, 0.257], [9.575, 0.205, 3.047], [10.208, 7.941, 4.561], [0.128, 0.589, 8.838], [2.731, 1.78, 9.522], [9.635, 1.835, 4.219], [8.608, 2.656, 6.204], [0.681, 2.553, 10.037], [1.9, 4.024, 7.107], [6.807, 5.178, 6.138], [8.216, 8.161, 11.34], [10.208, 0.541, 10.547]], "N": [[6.15, 5.949, 2.614], [0.539, 6.06, 1.929], [3.354, 6.072, 3.054], [0.92, 1.678, 3.684], [5.808, 3.277, 2.301], [11.145, 3.237, 5.687], [4.993, 4.416, 4.723], [10.745, 8.596, 2.15], [8.359, 3.504, 1.385], [9.142, 9.591, 9.251], [10.534, 7.24, 11.13], [1.954, 3.628, 1.906], [3.204, 6.423, 5.717], [0.02, 10.237, 4.475], [1.55, 8.65, 6.47], [10.341, 7.007, 8.367], [7.88, 4.351, 3.974], [2.184, 4.108, 4.592], [7.868, 6.984, 4.573], [3.846, 5.415, 0.58], [9.074, 6.208, 2.212], [10.463, 9.727, 7.216], [10.596, 3.849, 2.935], [10.177, 2.897, 8.246], [1.264, 10.733, 1.97], [1.389, 7.732, 3.955], [9.322, 5.108, 6.388], [0.545, 5.981, 6.078]], "Si": [[2.904, 10.02, 9.188], [5.368, 11.109, 5.812], [1.922, 6.896, 2.541], [0.41, 4.371, 1.744], [1.11, 4.335, 5.914], [6.202, 4.443, 3.466], [7.909, 9.273, 10.417], [11.32, 9.883, 1.104], [4.279, 8.652, 10.471], [9.75, 3.445, 6.683], [8.896, 2.793, 9.443], [6.087, 9.004, 9.073], [9.697, 6.389, 9.857], [5.758, 9.42, 4.305], [3.823, 5.011, 8.686], [0.363, 8.491, 10.607], [10.46, 6.988, 1.488], [9.866, 0.265, 0.616], [2.212, 2.847, 3.415], [7.669, 10.933, 0.658], [9.609, 10.752, 4.275], [4.1, 6.736, 7.193], [0.505, 9.996, 6.288], [3.065, 3.881, 0.595], [8.996, 4.469, 2.633], [3.117, 8.824, 7.289], [1.664, 7.186, 5.566], [4.537, 6.224, 10.501], [10.854, 2.621, 4.114], [3.688, 1.35, 6.365], [10.347, 6.422, 6.753], [5.725, 1.328, 8.975], [6.722, 3.386, 0.801], [6.598, 10.87, 7.762], [5.209, 3.148, 5.953], [10.516, 8.72, 8.65], [4.488, 0.47, 1.259], [1.234, 11.317, 3.575], [8.006, 5.428, 5.337], [6.85, 9.282, 2.215], [7.247, 8.242, 5.596], [5.611, 3.534, 8.187], [4.598, 6.218, 1.908], [6.666, 5.315, 10.848], [0.284, 2.06, 8.707], [6.324, 7.337, 7.475], [6.506, 1.544, 4.983], [5.793, 1.606, 2.808], [3.521, 0.854, 8.661], [2.187, 0.396, 0.846], [11.252, 8.538, 3.759], [7.583, 6.997, 2.827], [6.206, 1.261, 11.22], [7.536, 4.556, 8.887], [3.505, 5.241, 4.529], [4.748, 9.52, 1.249], [9.02, 10.622, 7.858], [1.64, 5.495, 9.225]]}}, "run_times": ["melt and quenches on learned NEPs in LAMMPS, and an anneal on PET-MAD-S 1.6, 6 runs (129 to 132 atoms): 6,077 to 7,812 s each on 4 vCPUs (AMD EPYC).", "r²SCAN+rVV10 relaxation in VASP, 6 runs (129 to 132 atoms): 431 to 1,365 s each on 16 vCPUs (AMD EPYC, Intel Xeon).", "r²SCAN response to a field in VASP, 4 runs (132 atoms): 709 to 1,767 s each on 16 vCPUs (AMD EPYC, Intel Xeon).", "r²SCAN+rVV10 force constants in VASP, 4 runs (132 atoms): 614 to 1,068 s each on 16 vCPUs (AMD EPYC).", "r²SCAN+rVV10 elastic constants in VASP, 6 runs (129 to 132 atoms): 714 to 1,397 s each on 16 vCPUs (AMD EPYC, Intel Xeon).", "HSE06 levels in VASP, 4 runs (132 atoms): 115 to 150 s each on 16 vCPUs (AMD EPYC).", "r²SCAN optical spectrum in VASP, 4 runs (132 atoms): 417 to 486 s each on 16 vCPUs (AMD EPYC)."]}